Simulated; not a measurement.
{"formula": "WAl5", "space_group": "P6_322", "property": "pair of antisites", "of": {"defect": "Al and W on each other's sites", "charge": 0}, "method": {"name": "r²SCAN supercell, relaxed in a fixed cell", "program": "dft", "known_error": "It wasn't checked against measurement; in seven tests a larger cell changed it by up to 0.34 eV, and may change it by more where the two atoms aren't neighbours or leave their sites."}, "notes": ["Two nearby atoms of unlike elements, from among Al and W, were exchanged in a supercell of 48 atoms that repeats every 9.7 Å, and all atoms were relaxed in the fixed cell.", "An element's sites are numbered in the order in which the structure lists them.", "The values leave out spin–orbit coupling."], "values": {"energy_to_exchange_two_nearby_atoms_eV": 2.36}, "structure": {"cell": {"a": 4.869, "c": 8.831}, "sites": [["W", "2c", "1/3", "2/3", 0.25], ["Al", "2b", 0, 0, 0.25], ["Al", "2d", "1/3", "2/3", 0.75], ["Al", "6g", 0.6629, 0, 0]], "relaxed_in": "r²SCAN", "starting_structure": "a calculated one from the Materials Project"}, "ground_state": {"method": "r²SCAN", "program": "dft", "energy_above_hull_meV_per_atom": 0, "magnetic_order": "none"}, "notes_on_the_results": {"notes": ["The cheapest pair is Al1–W (2.81 Å), whose exchange takes 2.36 eV.", "The mean distance to the atoms that were nearest to each site goes from 2.78 to 2.79 Å with W on Al1's site and from 2.77 to 2.80 Å with Al on W's site.", "A learned potential (PET-OMat) gave DFT its first guesses, and found no other low minimum by pushing the atoms around this pair, leaving aside any in which it goes back. Also relaxed: Al3–W (2.73 Å), 0.28 eV higher; Al2–W (2.81 Å), 0.51 eV higher."]}, "run_times": {"this_property": ["The learned potential PET-OMat, relaxations of a supercell with an antisite pair (48 atoms, 3 defect positions): 20 s on 16 vCPUs (AMD EPYC).", "r²SCAN relaxation in a fixed cell, 4 runs (48 atoms, 3×3×3 k-mesh): from 50 s (4 steps) to 3.1 min (5 steps) on 16 vCPUs, summing to 6.6 min.", "r²SCAN single point, 7 runs (48 atoms): from 53 s to 2.1 min (both of those: 3×3×3 k-mesh, spin-polarised) on 16 vCPUs, summing to 11 min.", "r²SCAN single point, 2 runs (12 atoms): 5 s (108 k-points) and 20 s (768 k-points) on 4 vCPUs (AMD EPYC).", "Together these used 4.8 vCPU-hours.", "Its runs, timed or not, include those on the perfect crystal."]}}